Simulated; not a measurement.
{"formula": "MgNb2Ir3", "space_group": "P4/mmm", "property": "plasma frequency and Fermi velocity", "method": {"name": "r²SCAN", "program": "The DFT code and BoltzTraP2 26.3.1", "known_error": "In our tests on 28 metals, its plasma frequencies missed the measured ones by 13% in the median and were mostly too high, most of all in the magnets Fe and FeSn, at 1.7 and 2.6 times the measured."}, "notes": ["BoltzTraP2 interpolated the bands from 510 irreducible k-points. The sums over the Fermi surface are at 300 K, without spin–orbit coupling. The plasma frequency is Drude's, unscreened. All electrons are taken to have one mean free path λ, which isn't calculated. Correlations that make electrons heavier are left out."], "values": {"plasma_frequency_eV": 6.04, "rms_fermi_velocity_1e5_m_per_s": 5.25, "resistivity_times_mean_free_path_1e-16_ohm_m2": 8.26, "lowest_plasma_frequency_eV": 5.18, "highest_plasma_frequency_eV": 6.43, "resistivity_times_mean_free_path_along_best_axis_1e-16_ohm_m2": 7.17, "resistivity_times_mean_free_path_along_worst_axis_1e-16_ohm_m2": 11.9}, "structure": {"cell": {"a": 2.948, "c": 10.786}, "sites": [["Mg", "1a", 0, 0, 0], ["Nb", "2g", 0, 0, 0.324], ["Ir", "1d", 0.5, 0.5, 0.5], ["Ir", "2h", 0.5, 0.5, 0.1642]], "relaxed_in": "r²SCAN", "starting_structure": "a calculated one from the Alexandria database"}, "ground_state": {"method": "r²SCAN", "program": "dft", "energy_above_hull_meV_per_atom": 36, "magnetic_order": "none"}, "notes_on_the_results": {"notes": ["The plasma frequency is 6.43 eV in the ab plane and 5.18 along c, with a root mean square of 6.04. On their own k-mesh, these sums have 0.79 states per eV and atom at the Fermi level.", "The resistivity times λ is 7.17 × 10⁻¹⁶ Ω m² in the ab plane and 11.9 along c, with a harmonic mean of 8.26."]}, "run_times": {"this_property": ["r²SCAN single point with band energies, 4 runs (6 atoms, 484 k-points): from 13 s (bands at 84 k-points) to 20 s (bands at 320 k-points) on 4 vCPUs (AMD EPYC), summing to 67 s.", "r²SCAN single point with band energies (6 atoms, 484 k-points, bands at 510 k-points): 8 s on 16 vCPUs (AMD EPYC).", "BoltzTraP2, band interpolation and Boltzmann transport, 3 runs (6 atoms, 8 bands): from 18 s (84 irreducible k-points) to 25 s (220 irreducible k-points) on 4 vCPUs (AMD EPYC), summing to 67 s.", "Together these used 11 vCPU-minutes."]}}